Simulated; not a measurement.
{"formula": "GaAlO2", "space_group": "R-3m", "property": "surface energy and work function", "of": {"face": "(0 0 0 1)", "termination": "half a plane of Ga, with O at 2.05 Å beneath it as cut"}, "method": {"name": "r²SCAN on a slab", "program": "dft", "known_error": "In our r²SCAN tests, work functions were 0.2 eV too low on average and up to 0.7 (37 faces of 16 crystals), and five elements' mean surface energies within 21% of measurement; compounds' are untested."}, "notes": ["The surface stress is rough: in our test on one face of a metal, it went from 0.8 to 1.9 N/m with the mesh and the thickness.", "The cut leaves half of one plane on each side, and a face that ends in a whole plane can have very different values.", "The cut breaks 14.7 Ga–O (2.05 Å) bonds per nm², for the two new faces together.", "The slab is bare and stoichiometric. A learned potential (PET-OMat) chose its cut and starting positions, from which r²SCAN relaxed it. A reconstruction may have been missed, and no other thickness was tried."], "caution": "Some of these results are doubtful; see the notes after them.", "structure": {"cell": {"a": 2.801, "c": 18.183}, "sites": [["Ga", "3a", 0, 0, 0], ["Al", "3b", 0, 0, 0.5], ["O", "6c", 0, 0, 0.1128]], "relaxed_in": "r²SCAN", "starting_structure": "a calculated one from the Alexandria database", "slab": {"atoms": 24, "thickness_A": 18.2, "surface_cell": {"a": 2.8, "b": 4.85, "gamma": 90.0}}}, "values": {"surface_energy_J_per_m2": 0.83, "work_function_eV": 4.31, "tensile_surface_stress_averaged_over_directions_N_per_m": -0.6, "outer_atoms_move_out_from_slab_middle_A": {"Ga": -0.38}}, "ground_state": {"method": "r²SCAN", "program": "dft", "energy_above_hull_meV_per_atom": 97, "magnetic_order": "none"}, "notes_on_the_results": {"notes": ["Relaxing moves Ga atoms by up to 1.2 Å, so the values are of a face that has rearranged, and may no longer end as it was cut.", "The remaining notes are on the crystal's structure and ground state.", "The ground state's bands, in r²SCAN, touch or overlap only slightly, and that functional can close a real gap."]}, "run_times": {"this_property": ["The learned potential PET-OMat, first guess at the structure, which DFT may not use (4 atoms): 8 s on 4 vCPUs (Intel Xeon).", "The learned potential PET-OMat, screening and relaxations of candidate slabs, 3 runs (at most 128 atoms): from 52 s (1 face) to 2.2 min (12 faces) on 16 vCPUs, summing to 4.3 min.", "r²SCAN relaxation in a fixed cell, 3 runs (cell with vacuum): from 16 s (24 atoms, 104 k-points, 6 steps) to 77 s (56 atoms, 42 k-points, 8 steps) on 16 vCPUs (AMD EPYC), summing to 1.9 min.", "r²SCAN single point, 5 runs: from 16 s (8 atoms, 2,640 k-points) to 69 s (56 atoms, 90 k-points, cell with vacuum) on 16 vCPUs (AMD EPYC), summing to 2.5 min.", "r²SCAN single point (4 atoms, 5,040 k-points): 36 s on 4 vCPUs (AMD EPYC).", "Together these used 2.4 vCPU-hours.", "These runs were for 3 cuts of its faces together."]}}